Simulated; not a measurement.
{"formula": "ScAs3O9", "space_group": "Cc", "property": "effective masses", "method": {"name": "r²SCAN without spin–orbit coupling or phonons, as the bare bands' conductivity masses, averaged over each edge's carriers at 300 K", "program": "The DFT code and BoltzTraP2 26.3.1", "known_error": "We have no test on bands as narrow as its holes', whose masses depend strongly on the functional, and whose real carriers often hop as small polarons, while in our tests the electrons' masses of 12 semiconductors were 8% off HSE06's."}, "notes": ["A carrier's mass is the harmonic mean over directions.", "The distance to the next band is the least at one k-point, among the states within 0.1 eV of the edge.", "Coordinates of k are in the reciprocal axes of the conventional cell.", "The remaining notes are on the crystal's structure and ground state.", "The gap in r²SCAN is typically 20 to 30% too narrow, by our tests."], "values": {"electron_mass_mₑ": 0.66, "electron_masses_by_direction_mₑ": {"along [10−1]": 0.62, "along b": 0.63, "at 22° from [101]": 0.74}, "electron_density_of_states_mass_mₑ": 0.64, "effective_density_of_conduction_states_at_300_K_per_cm3": 1.3e+19, "conduction_bottom_at": "Γ", "distance_to_the_next_conduction_band_eV": 0.7, "hole_mass_mₑ": 5.8, "hole_masses_by_direction_mₑ": {"at 9° from the normal to the bc plane": 2.7, "at 9° from c": 11, "along b": 19}, "hole_density_of_states_mass_mₑ": 8.2, "effective_density_of_valence_states_at_300_K_per_cm3": 5.9e+20, "valence_top_at": "near k = (0.51, 0, −0.58)", "distance_to_the_next_valence_band_eV": 0.0}, "structure": {"cell": {"a": 14.098, "b": 6.803, "c": 10.083, "beta": 127.53}, "sites": [["Sc", "4a", 0, 0.2323, 0], ["As", "4a", 0.1373, 0.107, 0.8233], ["As", "4a", 0.2382, 0.4435, 0.7203], ["As", "4a", 0.3606, 0.0791, 0.6731], ["O", "4a", 0.0259, 0.1107, 0.8338], ["O", "4a", 0.1296, 0.0526, 0.1952], ["O", "4a", 0.1483, 0.3425, 0.7673], ["O", "4a", 0.1521, 0.3935, 0.0761], ["O", "4a", 0.2519, 0.2579, 0.6124], ["O", "4a", 0.2784, 0.0954, 0.0162], ["O", "4a", 0.3664, 0.488, 0.3941], ["O", "4a", 0.4019, 0.0255, 0.3474], ["O", "4a", 0.4621, 0.1721, 0.6605]], "relaxed_in": "r²SCAN", "starting_structure": "a calculated one from the Alexandria database"}, "ground_state": {"method": "r²SCAN", "program": "dft", "energy_above_hull_meV_per_atom": 20, "magnetic_order": "none"}, "run_times": {"this_property": ["r²SCAN single point with band energies, 5 runs (26 atoms, 30 k-points): from 22 s (bands at 46 k-points) to 1.8 min (bands at 258 k-points) on 16 vCPUs (AMD EPYC), summing to 6.1 min.", "r²SCAN single point with band energies (26 atoms, 30 k-points, bands at 1 k-point): 21 s on 4 vCPUs (AMD EPYC).", "BoltzTraP2, band interpolation and Boltzmann transport (26 atoms, 9 bands, 554 irreducible k-points): 5 s on 4 vCPUs (AMD EPYC).", "Together these used 1.7 vCPU-hours."]}}